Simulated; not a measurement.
{"formula": "(O2)BiF6", "space_group": "P-1", "property": "infrared spectrum", "method": {"name": "r²SCAN+rVV10, from the harmonic vibrations at Γ and the Born charges, with those charges from Berry phases, and with the electronic permittivity in HSE06", "program": "dft", "known_error": "In our tests of r²SCAN on 200 measured infrared and Raman lines of 41 crystals, half of the frequencies were within 1.6% and nine in ten within 7%, soft ones worst, but no intensity was compared with a measurement; none of those tests was on a magnet."}, "notes": ["In our tests HSE06's electronic permittivity was 5% below the measured one in MnO, and 7 to 25% below PBEsol+U's in four oxides.", "By symmetry, the optical modes are 27Ag, seen in Raman spectra alone; and 24Au, seen in infrared spectra alone.", "Only a few kinds of bond are examined in naming a mode's motion, so it may also stretch others.", "The lines are at their harmonic, transverse frequencies. Stability away from Γ wasn't calculated. Intensities are areas, averaged over directions and for a mole of the formula as it's written. A relative one has the largest as 100, and is null where symmetry forbids the line. Only the main shares of the kinetic energy are given.", "The values leave out spin–orbit coupling.", "The remaining notes are on the crystal's structure and ground state.", "r²SCAN+rVV10 can choose the wrong magnetic order, or give one to a crystal that really has none."], "caution": "The crystal's structure or ground state is in some doubt; see the notes after the results.", "values": {"infrared_active_lines": 24, "strongest_line_cm-1": 515, "its_intensity_km_per_mol": 324, "total_intensity_km_per_mol": 1749, "highest_polar_longitudinal_frequency_cm-1": 1822, "lines": [{"frequency_cm-1": 35, "symmetry": "Ag", "relative_intensity": null, "raman_active": true, "kinetic_energy": "Bi 61%, F 32%"}, {"frequency_cm-1": 54, "symmetry": "Ag", "relative_intensity": null, "raman_active": true, "kinetic_energy": "Bi 68%, F 20%"}, {"frequency_cm-1": 59, "symmetry": "Ag", "relative_intensity": null, "raman_active": true, "kinetic_energy": "Bi 51%, F 38%"}, {"frequency_cm-1": 73, "symmetry": "Ag", "relative_intensity": null, "raman_active": true, "kinetic_energy": "F 59%, O 28%"}, {"frequency_cm-1": 76, "symmetry": "Au", "relative_intensity": 5, "raman_active": false, "kinetic_energy": "F 72%, O 28%"}, {"frequency_cm-1": 82, "symmetry": "Ag", "relative_intensity": null, "raman_active": true, "kinetic_energy": "F 60%, O 24%, Bi 16%"}, {"frequency_cm-1": 83, "symmetry": "Au", "relative_intensity": 3, "raman_active": false, "kinetic_energy": "F 79%, O 20%"}, {"frequency_cm-1": 98, "symmetry": "Au", "relative_intensity": 2, "raman_active": false, "kinetic_energy": "F 75%, O 24%"}, {"frequency_cm-1": 108, "symmetry": "Au", "relative_intensity": 11, "raman_active": false, "kinetic_energy": "O 68%, F 29%", "motion": "shifts O₂ groups"}, {"frequency_cm-1": 114, "symmetry": "Ag", "relative_intensity": null, "raman_active": true, "kinetic_energy": "O 60%, F 37%"}, {"frequency_cm-1": 115, "symmetry": "Au", "relative_intensity": 10, "raman_active": false, "kinetic_energy": "F 54%, O 40%"}, {"frequency_cm-1": 118, "symmetry": "Ag", "relative_intensity": null, "raman_active": true, "kinetic_energy": "F 60%, O 39%"}, {"frequency_cm-1": 126, "symmetry": "Ag", "relative_intensity": null, "raman_active": true, "kinetic_energy": "F 50%, O 49%"}, {"frequency_cm-1": 133, "symmetry": "Ag", "relative_intensity": null, "raman_active": true, "kinetic_energy": "F 49%, O 43%"}, {"frequency_cm-1": 134, "symmetry": "Au", "relative_intensity": 11, "raman_active": false, "kinetic_energy": "F 83%"}, {"frequency_cm-1": 138, "symmetry": "Au", "relative_intensity": 12, "raman_active": false, "kinetic_energy": "F 77%, O 21%"}, {"frequency_cm-1": 144, "symmetry": "Ag", "relative_intensity": null, "raman_active": true, "kinetic_energy": "F 70%, O 29%"}, {"frequency_cm-1": 150, "symmetry": "Au", "relative_intensity": 2, "raman_active": false, "kinetic_energy": "O 52%, F 40%"}, {"frequency_cm-1": 160, "symmetry": "Ag", "relative_intensity": null, "raman_active": true, "kinetic_energy": "F 97%"}, {"frequency_cm-1": 165, "symmetry": "Ag", "relative_intensity": null, "raman_active": true, "kinetic_energy": "F 61%, O 38%"}, {"frequency_cm-1": 170, "symmetry": "Au", "relative_intensity": 48, "raman_active": false, "kinetic_energy": "F 81%"}, {"frequency_cm-1": 174, "symmetry": "Au", "relative_intensity": 37, "raman_active": false, "kinetic_energy": "F 89%"}, {"frequency_cm-1": 176, "symmetry": "Ag", "relative_intensity": null, "raman_active": true, "kinetic_energy": "F 79%, O 21%"}, {"frequency_cm-1": 190, "symmetry": "Au", "relative_intensity": 19, "raman_active": false, "kinetic_energy": "F 69%, O 17%"}, {"frequency_cm-1": 196, "symmetry": "Au", "relative_intensity": 7, "raman_active": false, "kinetic_energy": "F 50%, O 33%, Bi 16%"}, {"frequency_cm-1": 209, "symmetry": "Ag", "relative_intensity": null, "raman_active": true, "kinetic_energy": "F 85%"}, {"frequency_cm-1": 211, "symmetry": "Au", "relative_intensity": 23, "raman_active": false, "kinetic_energy": "F 92%"}, {"frequency_cm-1": 216, "symmetry": "Au", "relative_intensity": 16, "raman_active": false, "kinetic_energy": "F 70%, O 21%"}, {"frequency_cm-1": 223, "symmetry": "Ag", "relative_intensity": null, "raman_active": true, "kinetic_energy": "F 94%"}, {"frequency_cm-1": 235, "symmetry": "Ag", "relative_intensity": null, "raman_active": true, "kinetic_energy": "F 81%"}, {"frequency_cm-1": 238, "symmetry": "Au", "relative_intensity": 12, "raman_active": false, "kinetic_energy": "F 95%"}, {"frequency_cm-1": 242, "symmetry": "Ag", "relative_intensity": null, "raman_active": true, "kinetic_energy": "F 94%"}, {"frequency_cm-1": 248, "symmetry": "Ag", "relative_intensity": null, "raman_active": true, "kinetic_energy": "F 80%"}, {"frequency_cm-1": 258, "symmetry": "Ag", "relative_intensity": null, "raman_active": true, "kinetic_energy": "F 93%"}, {"frequency_cm-1": 271, "symmetry": "Au", "relative_intensity": 46, "raman_active": false, "kinetic_energy": "F 84%, O 15%"}, {"frequency_cm-1": 323, "symmetry": "Ag", "relative_intensity": null, "raman_active": true, "kinetic_energy": "O 91%", "motion": "turns O₂ groups"}, {"frequency_cm-1": 324, "symmetry": "Au", "relative_intensity": 2, "raman_active": false, "kinetic_energy": "O 94%", "motion": "turns O₂ groups"}, {"frequency_cm-1": 444, "symmetry": "Ag", "relative_intensity": null, "raman_active": true, "kinetic_energy": "F 94%", "motion": "stretches Bi–F"}, {"frequency_cm-1": 450, "symmetry": "Au", "relative_intensity": 5, "raman_active": false, "kinetic_energy": "F 95%", "motion": "stretches Bi–F"}, {"frequency_cm-1": 474, "symmetry": "Ag", "relative_intensity": null, "raman_active": true, "kinetic_energy": "F 95%", "motion": "stretches Bi–F"}, {"frequency_cm-1": 498, "symmetry": "Au", "relative_intensity": 26, "raman_active": false, "kinetic_energy": "F 96%", "motion": "stretches Bi–F"}, {"frequency_cm-1": 515, "symmetry": "Au", "relative_intensity": 100, "raman_active": false, "kinetic_energy": "F 90%", "motion": "stretches Bi–F"}, {"frequency_cm-1": 528, "symmetry": "Ag", "relative_intensity": null, "raman_active": true, "kinetic_energy": "F 89%", "motion": "stretches Bi–F"}, {"frequency_cm-1": 544, "symmetry": "Ag", "relative_intensity": null, "raman_active": true, "kinetic_energy": "F 94%", "motion": "stretches Bi–F"}, {"frequency_cm-1": 546, "symmetry": "Au", "relative_intensity": 45, "raman_active": false, "kinetic_energy": "F 91%", "motion": "stretches Bi–F"}, {"frequency_cm-1": 567, "symmetry": "Ag", "relative_intensity": null, "raman_active": true, "kinetic_energy": "F 90%", "motion": "stretches Bi–F"}, {"frequency_cm-1": 572, "symmetry": "Au", "relative_intensity": 37, "raman_active": false, "kinetic_energy": "F 94%", "motion": "stretches Bi–F"}, {"frequency_cm-1": 573, "symmetry": "Au", "relative_intensity": 45, "raman_active": false, "kinetic_energy": "F 91%", "motion": "stretches Bi–F"}, {"frequency_cm-1": 574, "symmetry": "Ag", "relative_intensity": null, "raman_active": true, "kinetic_energy": "F 91%", "motion": "stretches Bi–F"}, {"frequency_cm-1": 1819, "symmetry": "Au", "relative_intensity": 18, "raman_active": false, "kinetic_energy": "O 100%", "motion": "stretches O–O"}, {"frequency_cm-1": 1820, "symmetry": "Ag", "relative_intensity": null, "raman_active": true, "kinetic_energy": "O 100%", "motion": "stretches O–O"}]}, "structure": {"cell": {"a": 5.064, "b": 6.444, "c": 7.522, "alpha": 88.91, "beta": 95.77, "gamma": 83.37}, "sites": [["Bi", "2i", 0.3233, 0.277, 0.1983], ["O", "2i", 0.0395, 0.2036, 0.6019], ["O", "2i", 0.2576, 0.174, 0.658], ["F", "2i", 0.0099, 0.3883, 0.3317], ["F", "2i", 0.1109, 0.2958, 0.9616], ["F", "2i", 0.214, -0.007, 0.25], ["F", "2i", 0.4352, 0.5597, 0.1746], ["F", "2i", 0.3419, 0.8746, 0.8786], ["F", "2i", 0.4834, 0.7493, 0.5484]], "relaxed_in": "r²SCAN+rVV10", "starting_structure": "a calculated one from the Alexandria database"}, "ground_state": {"method": "r²SCAN+rVV10", "program": "dft", "energy_above_hull_meV_per_atom": 0, "magnetic_order": "antiferromagnetic", "kind_of_order_is_decided_in_this_method": false}, "notes_on_the_results": {"notes": ["The Born charges, as means over directions and each element's atoms, are 4.36 for Bi, 0.79 for O and −0.99 for F. A line's dipole needn't follow from the mean Born charges, since their principal values run from 0.12 to 1.43 for O and from −2.10 to −0.55 for F.", "The remaining notes are on the crystal's structure and ground state.", "The crystal's relaxation moved far from the starting structure.", "Started from a learned potential's guess instead, DFT relaxes the crystal into another form, with space group P-1 and 14.21 Å³ per atom, which is 4 meV per atom lower.", "Where a spin is spread over several atoms, as here, the gap in r²SCAN+rVV10 was typically about half of HSE06's in our tests."]}, "run_times": {"this_property": ["r²SCAN+rVV10 finite-difference Γ-point phonons with their ground state (18 atoms, 96 k-points, spin-polarised): 25 min on 16 vCPUs (Intel Xeon).", "r²SCAN+rVV10 single point with Berry-phase polarisation, 55 runs (18 atoms, 240 k-points, spin-polarised): 23 to 80 s each on 16 vCPUs, summing to 40 min.", "HSE06 single point (18 atoms, 40 k-points, spin-polarised): 63 s on 16 vCPUs (Intel Xeon).", "HSE06 DFPT permittivity and Born charges with their ground state (18 atoms, 40 k-points, further k-points of its own for the field's response, spin-polarised): 7.8 min on 32 vCPUs (Intel Xeon).", "Together these used 22 vCPU-hours."]}}